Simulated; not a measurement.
{"material": "amorphous Zr₅₇Ta₂₇Al₁₆ oxide", "nominal_atomic_percent": {"Al": 5.24, "O": 67.27, "Ta": 8.84, "Zr": 18.66}, "how_its_cells_were_made": "The learned potential PET-MAD-S 1.6 cooled 6 melts of about 100 atoms (starting temperature 4000 to 4300 K) at 89 to 96 K/ps, with its pressure corrected to DFT's, to 45% of their starting temperature, and then to 300 K in a few ps. VASP, in r²SCAN+rVV10 without spin, then relaxed each glass's atoms and volume at 0 K. Springs kept the hot anions from pairing. So fast a quench leaves more disorder than a real glass has, and the composition may really crystallise or unmix.", "cell": "Number 6 of 6. One cell's values scatter about the glass's.", "atoms_in_the_cell": {"Al": 5, "O": 68, "Ta": 9, "Zr": 19}, "structure": {"method": "A learned potential's quench, last relaxed in r²SCAN+rVV10 by our DFT code.", "cubic_cell_side_angstrom": 10.796, "positions_angstrom": {"Al": [[8.69, 6.22, 5.1], [7.21, 5.01, 7.67], [6.96, 1.62, 2.19], [10.34, 7.77, 2.17], [6.87, 1.82, 7.47]], "O": [[0.34, 0.05, 5.88], [1.65, 3.92, 2.18], [4.29, 1.49, 5.09], [2.75, 0.91, 1.58], [9.81, 8.23, 3.77], [6.34, 2.99, 6.14], [5.4, 7.54, 2.62], [4.03, 6.98, 5.48], [1.68, 9.23, 0.04], [7.06, 1.72, 3.99], [5.95, 4.66, 3.89], [8.6, 1.55, 6.85], [10.45, 6.03, 1.6], [3.76, 6.52, 0.58], [3.21, 4.17, 8.27], [9.02, 5.03, 3.77], [4.18, 3.65, 1.83], [4.23, 10.06, 9.76], [6.5, 0.23, 6.36], [5.38, 0.72, 2.61], [7.99, 4.94, 6.1], [8.9, 9.32, 6.61], [6.12, 7.04, 10.17], [1.8, 7.95, 5.14], [4.6, 9.52, 4.83], [0.94, 5.57, 3.94], [0.29, 4.76, 8.83], [2.57, 4.63, 10.62], [8.49, 4.89, 10.69], [0.56, 8.39, 7.6], [7.35, 3.42, 1.91], [9.83, 10.55, 10.34], [1.35, 1.95, 4.38], [3.74, 1.88, 10.3], [2.57, 2.07, 6.99], [9.97, 3.22, 2.04], [1.01, 2.32, 0.13], [5.96, 8.48, 7.29], [5.47, 4.54, 10.56], [6.19, 9.6, 0.63], [3.78, 9.28, 1.65], [8.33, 6.21, 8.41], [6.3, 1.53, 0.38], [7.32, 3.4, 8.43], [9.47, 2.55, 4.58], [10.19, 7.51, 9.78], [7.9, 8.93, 9.3], [8.72, 2.03, 10.36], [8.84, 8.23, 1.27], [1.49, 0.22, 8.85], [5.44, 5.2, 7.88], [3.78, 7.28, 8.82], [0.31, 3.73, 5.97], [7.09, 9.85, 3.83], [1.34, 7.93, 2.18], [3.25, 10.14, 6.95], [7.39, 6.12, 1.82], [7.41, 7.21, 4.57], [5.05, 1.85, 7.94], [7.19, 0.46, 8.71], [0.15, 10.77, 2.02], [0.18, 2.29, 7.91], [8.32, 0.61, 1.69], [1.51, 5.82, 6.93], [3.07, 4.29, 5.44], [3.3, 6.16, 3.15], [9.95, 6.86, 6.07], [2.31, 9.99, 3.7]], "Ta": [[7.39, 9.66, 7.57], [2.29, 5.99, 5.2], [1.8, 10.02, 1.79], [1.32, 3.8, 7.62], [8.89, 4.81, 1.78], [10.27, 1.78, 6.21], [5.85, 0.24, 4.54], [2.69, 2.95, 0.76], [4.23, 5.42, 9.44]], "Zr": [[5.3, 5.32, 2.21], [10.15, 1.48, 0.82], [4.67, 8.26, 10.73], [4.04, 8.29, 6.98], [4.38, 3.2, 6.56], [2.5, 0.57, 5.24], [3.34, 0.73, 8.54], [7.49, 3.58, 4.58], [0.35, 3.58, 3.82], [0.4, 9.48, 9.35], [1.93, 5.87, 1.67], [10.44, 6.52, 8.05], [4.63, 0.38, 0.78], [10.69, 8.75, 5.57], [7.8, 10.68, 10.61], [3.69, 8.25, 3.57], [7.17, 3.27, 10.39], [8.15, 7.07, 10.33], [7.38, 8.12, 2.91]]}}, "density": {"method": "The volume that VASP's r²SCAN+rVV10 gave after the learned potential's quench.", "known_error": "It was 4% from the measured density (root mean square) in 45 oxide glasses and dense films.", "g_per_cm3": 6.05}, "thermal_conductivity": {"method": "Calculated by the harmonic theory of Allen and Feldman, in r²SCAN+rVV10 without spin, by our plane-wave PAW DFT code. That relaxed the cell's atoms again at its volume, to 0.003 eV/Å, and found its force constants by perturbation theory, at 500 eV and Γ. They were interpolated to 4×4×4 wavevectors, with the long-ranged forces of the Born charges. A mode's diffusivity sums its couplings to the others by the heat flux, and we gave that sum's delta function a Gaussian's standard deviation of 1.2 meV, which is four spacings of the lower half of the modes. The modes have Bose–Einstein statistics, and the structure is frozen at every temperature. Anharmonicity, the long free paths of sound waves, any electrons' heat and a film's interfaces are left out.", "known_error": "It usually reads low, and it failed its check on films. For about 55 bulk oxide glasses at room temperature, it gave a median 0.8 of the measured value, and 0.65 to 1.1 for eight in ten. About a quarter of those were measured as diffusivities, which we multiplied by our own heat capacities. For 19 oxide and nitride films the median was 0.8 too, but that range was 0.5 to 1.6, and it predicted the changes between one laboratory's films no better than assuming none. In–Zn and In–Ga–Zn oxides read 0.45 to 0.75, and no oxide of Hf or Zr could be checked. Other temperatures are nearly unchecked, and the cold values can be much lower still, as Si₃N₄'s was at 100 K.", "at_300_k_w_per_m_k": 0.908, "along_x_y_and_z_at_300_k_w_per_m_k": [0.91, 0.963, 0.852], "by_temperature_w_per_m_k": {"100 K": 0.435, "150 K": 0.613, "200 K": 0.744, "250 K": 0.839, "300 K": 0.908, "400 K": 0.996, "500 K": 1.05, "600 K": 1.08}}, "dielectric_response": {"method": "Perturbation theory in r²SCAN+rVV10 by our DFT code, on a shifted 2×2×2 mesh, with the ions' part from the harmonic modes at Γ. One soft mode can dominate that part in a cell.", "known_error": "These weren't themselves checked against measurements. In 356 oxide cells both constants were a median 2% above those of a method in VASP, whose static constant erred by about 25% against measured oxides. That one was 1.6 to 1.8 times too high for five of nine films with much La or Zr, and only 0.4 to 0.6 of the four highest measured constants, those of Nb₂O₅, SrTa₂O₆, LaLuO₃ and a bismuth borate.", "electronic_dielectric_constant": 4.44, "static_dielectric_constant": 27.2, "mean_born_charges_e": {"Al": 3.15, "O": -2.5, "Ta": 6.01, "Zr": 5.27}}, "run_times": ["r²SCAN+rVV10 relaxation, perturbation theory with a field and Allen–Feldman sums in our DFT code (101 atoms): 576 s on 16 vCPUs (AMD EPYC)."]}